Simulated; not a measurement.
{"formula": "CuCr4RhSe8", "space_group": "F-43m", "property": "band gap", "method": {"name": "HSE06, without phonons or spin–orbit coupling", "program": "dft", "known_error": "In our tests HSE06 and r²SCAN disagreed on which magnets are half-metals, as on Co₂MnSi and Co₂FeSi, and we have no test of one spin's gap against measurement."}, "notes": ["HSE06 exaggerates a metal's splitting of the spins, and can make a half-metal of one that really has no such gap, or no moments.", "The calculation keeps the crystal's symmetry, so it could miss a gap that needs orbitals or charges to order, or atoms to pair.", "Spin–orbit coupling, which is left out, can open a gap in a partly filled 4d or 5d shell.", "The remaining notes are on the crystal's structure and ground state.", "Without a U, r²SCAN can turn an insulating sulfide or selenide with moments into a metal, as r²SCAN did GaV₄S₈ in our tests, though most such metals had no gap in HSE06 either.", "r²SCAN can give a metal moments that are too large, or that the real one lacks, and can choose the wrong order."], "caution": "Some of these results are doubtful; see the notes after them.", "values": {"band_gap_eV": 0.0, "gap_of_one_spin_eV": 0.76}, "structure": {"cell": {"a": 10.424}, "sites": [["Cu", "4a", 0, 0, 0], ["Cr", "16e", 0.6277, 0.6277, 0.6277], ["Rh", "4c", 0.25, 0.25, 0.25], ["Se", "16e", 0.3834, 0.3834, 0.3834], ["Se", "16e", 0.8678, 0.8678, 0.8678]], "relaxed_in": "r²SCAN", "starting_structure": "a calculated one from the Open Quantum Materials Database"}, "ground_state": {"method": "r²SCAN", "program": "dft", "energy_above_hull_meV_per_atom": 68, "band_gap_eV": 0.0, "magnetic_order": "ferromagnetic", "kind_of_order_is_decided_in_this_method": false}, "notes_on_the_results": {"notes": ["It is a half-metal in HSE06: the minority spin has a gap of 0.76 eV, with the Fermi level about 0.5 eV above the gap's lower edge.", "The moments change markedly in HSE06: one on Rh is 1.41 μB, against 0.36 μB in r²SCAN.", "In r²SCAN it isn't a half-metal.", "The remaining notes are on the crystal's structure and ground state.", "The magnetic order is undecided, since the lowest states are too close to rank with confidence."]}, "run_times": {"this_property": ["HSE06 single point with band energies (14 atoms, 4×4×4 k-mesh, bands at 2 k-points, spin-polarised): 3.4 min on 16 vCPUs (AMD EPYC).", "HSE06 single point with band energies (14 atoms, 4×4×4 k-mesh, bands at 2 k-points, spin-polarised): 2.0 min on 32 vCPUs (AMD EPYC).", "PBEsol+U single point, 5 runs (14 atoms, 2×2×2 k-mesh, spin-polarised): 7 to 12 s each on 4 vCPUs (AMD EPYC), summing to 49 s.", "PBEsol+U search for the lowest filling of the orbitals (14 atoms, 2×2×2 k-mesh, spin-polarised, light settings): 2.2 min on 4 vCPUs (AMD EPYC).", "PBEsol+U single point, 2 runs (14 atoms, 2×2×2 k-mesh, spin-polarised): 23 s each on 4 vCPUs (AMD EPYC).", "Together these used 2.2 vCPU-hours."]}}